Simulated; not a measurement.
{"material": "Pm-3n V₃Sn(110) on P4₂/mnm TaO₂(100)", "family": "joints between two conductors", "design": {"substrate": "TaO2", "film": "V3Sn", "fit": 1}, "method": "One abrupt interface between two stoichiometric slabs in vacuum, at 0 K, with the film strained to the substrate. Indices are on the axes of each space group's standard setting. Each crystal was relaxed beforehand in r²SCAN+rVV10 in VASP. The learned potential PET-MAD ranked its faces and endings, and with D3 chose the arrangement, and but for magnetic metals and some other magnets set the film's thinning and inner displacements and each slab's far face, which DFT holds as they are. r²SCAN+rVV10 in our DFT code (PAW, 480 eV, dipole correction) relaxed up to 6 Å on each side of the interface, and the same atoms of each slab alone, for up to three pairs of endings. The values are those of the pair with the highest work of separation less the cost of its two cuts, which is the potential's less what the bare slabs gain in DFT.", "check_against_measurements": {"summary": "The works were compared with published values for 30 pairs. The 6 pairs of solid elements, whose values rest on estimated surface energies, were 0.27 J/m² off (root mean square), but the 24 of a metal on a carbide, nitride or boride, mostly measured as liquid drops and then raised by 28% (the median by which the solid metals' calculated surface energies exceed their liquids' measured surface tensions), were 1.3 J/m² too high on average, and their differences hardly beat predicting none (1.15 against 1.26 J/m²). The work functions of 41 faces, nearly all of elements, were 0.31 eV off, and 0.11 eV too low on average. Works between other compounds, and the distance, are unchecked. About a fifth of the library was added after this comparison: most of its magnets, ordered alloys and semimetals, every crystal of over 24 atoms, and those with Pr, Nd or a noble gas.", "properties": {"work of separation": {"bar": "missed, with an error in a change of 1.18 J/m², against a bar of 0.45 and 1.44 for predicting no change", "least_change_taken_as_resolved": "1.45 J/m²"}, "contact potential": {"bar": "missed, with an error in a change of 0.41 eV, against a bar of 0.30 and 0.82 for predicting no change", "least_change_taken_as_resolved": "0.45 eV"}}}, "warnings": ["Nothing tests how far the two crystals would react in time, or whether this interface could be grown. Other faces, endings or oxygen contents can give very different values."], "caution": "Some of these results are doubtful; see the notes after them.", "substrate": {"formula": "TaO2", "space_group": "P4_2/mnm", "lattice_lengths_A": [4.948, 4.948, 2.853], "face": "(100)", "cells_in_the_ending": 1, "outer_planes_before_relaxing": "O, Ta at 1.1 Å, O at 2.1 Å, O at 2.5 Å", "on_the_relaxed_bare_face": "each element's outermost atom lies at a depth of 0.0 Å for O and 1.4 Å for Ta", "bare_work_function_eV": 4.42}, "film": {"formula": "V3Sn", "space_group": "Pm-3n", "lattice_lengths_A": [4.928, 4.928, 4.928], "face": "(110)", "cells_in_the_ending": 1, "outer_planes_before_relaxing": "V₂, V₂ at 0.9 Å, V₂ at 1.7 Å, Sn₂ at 2.6 Å", "on_the_relaxed_bare_face": "each element's outermost atom lies at a depth of 0.0 Å for V and 2.5 Å for Sn", "note": "The lattice lengths are the unstrained crystal's, and the bare levels the strained film's.", "bare_work_function_eV": 3.97}, "fit": "2 cells of V₃Sn(110) on 5 of TaO₂(100), with [001] along [010], in 70.6 Å² and 139 atoms; the film is strained by +2.4% and +0.4% in the plane and −1.4% along its normal", "values": {"work_of_separation_J_per_m2": 3.18, "shortest_distance_across_A": 1.96, "contact_potential_eV": -0.45}, "standard_errors": {}, "definitions": {"work_of_separation_J_per_m2": "The energy to part the interface into two relaxed slabs, with the film still strained.", "shortest_distance_across_A": "The shortest distance between an atom of the substrate and one of the film.", "contact_potential_eV": "The film's work function less the substrate's, on the bare faces that join."}, "search": ["the learned potential PET-MAD, with D3's dispersion, relaxed 30 placings of 3 pairs of endings, and has a work of separation of 3.21 J/m² for this one", "TaO₂ ends, before relaxing and in one cell of its face, in O, Ta at 1.1 Å, O at 2.1 Å, O at 2.5 Å", "V₃Sn ends, before relaxing and in one cell of its face, in V₂, V₂ at 0.9 Å, V₂ at 1.7 Å, Sn₂ at 2.6 Å"], "other_endings": ["in the same DFT with V₃Sn ending in Sn, V₂ at 0.9 Å, V₂ at 1.7 Å, V₂ at 2.6 Å (the cut goes through a plane of Sn₂, and leaves it partly filled, with Sn), which ranks 1.29 J/m² behind: contact potential +0.26 eV and work of separation 1.93 J/m², with a bare work function of 4.68 eV for V₃Sn and V–O nearest across (its joined cell's furthest atom, of Ta, moved 1.59 Å; less sure, for a rearranged joined cell and the start of a reaction or of mixing)"], "bonding": "shortest distance across 1.96 Å (V–O, the film's atom first); contacts within 1.17 times their covalent radii and 0.7 Å of both atoms' shortest: V–O 21.2 per nm² at 1.96–2.30 Å, V–Ta 9.9 per nm² at 2.46–3.20 Å", "structure": {"cell_A": [[0.0, 4.948, 0.0], [-14.267, 0.0, 0.0], [0.0, 0.0, 38.4]], "symbols": "O Ta O O Ta O O Ta O O Ta O O Ta O O Ta O O Ta O O Ta O O Ta O O Ta O O Ta O O Ta O O Ta O O Ta O O Ta O O Ta O O Ta O O Ta O O Ta O O Ta O O Ta O O Ta O O Ta O O Ta O O Ta O Sn Sn V V V V V V Sn Sn V V V V V V Sn Sn V V V V V V Sn Sn V V V V V V Sn Sn V V V V V V Sn Sn V V V V V V Sn Sn V V V V V V Sn Sn V V V V V V", "substrate_atoms": 75, "positions_from_the_learned_potential_A": [[-9.98, 0.39, 6.56], [-11.41, 4.9, 7.79], [-9.98, 3.62, 8.48], [-11.42, 1.28, 9.14], [-9.99, 2.45, 10.17], [-11.42, 3.62, 11.14], [-9.99, 1.1, 11.59], [-11.41, 0.0, 12.63], [-9.99, 3.83, 13.62], [-11.35, 1.44, 14.0], [-9.91, 2.39, 15.08], [-11.44, 3.36, 15.91], [-10.02, 0.96, 16.44], [-11.45, 4.81, 17.44], [-10.09, 3.49, 18.38], [-7.13, 0.39, 6.56], [-8.56, 4.9, 7.79], [-7.13, 3.62, 8.48], [-8.56, 1.28, 9.14], [-7.13, 2.45, 10.17], [-8.56, 3.62, 11.14], [-7.14, 1.1, 11.59], [-8.56, 0.0, 12.63], [-7.14, 3.83, 13.66], [-8.47, 1.43, 14.1], [-6.96, 2.54, 15.16], [-8.57, 3.49, 15.97], [-7.28, 1.26, 16.75], [-8.66, 4.84, 17.66], [-7.08, 3.7, 18.46], [-4.28, 0.39, 6.56], [-5.7, 4.9, 7.79], [-4.28, 3.62, 8.48], [-5.71, 1.28, 9.14], [-4.28, 2.45, 10.17], [-5.71, 3.62, 11.14], [-4.28, 1.1, 11.59], [-5.71, 0.0, 12.63], [-4.28, 3.84, 13.65], [-5.71, 1.37, 14.12], [-4.3, 2.52, 15.21], [-5.73, 3.68, 16.19], [-4.27, 1.18, 16.67], [-5.8, 0.34, 17.9], [-4.18, 4.17, 18.55], [-1.42, 0.39, 6.56], [-2.85, 4.9, 7.79], [-1.42, 3.62, 8.48], [-2.86, 1.28, 9.14], [-1.43, 2.45, 10.17], [-2.86, 3.62, 11.14], [-1.43, 1.1, 11.59], [-2.85, 0.0, 12.63], [-1.42, 3.84, 13.61], [-2.91, 1.39, 14.07], [-1.64, 2.53, 15.09], [-2.84, 3.7, 16.16], [-1.31, 1.21, 16.5], [-2.63, 0.23, 17.68], [-1.44, 3.58, 18.45], [-12.84, 0.39, 6.56], [-14.26, 4.9, 7.79], [-12.84, 3.62, 8.48], [-0.0, 1.28, 9.14], [-12.84, 2.45, 10.17], [-0.0, 3.62, 11.14], [-12.84, 1.1, 11.59], [0.0, 0.0, 12.63], [-12.83, 3.8, 13.58], [-0.13, 1.45, 14.03], [-12.88, 2.35, 14.98], [-14.26, 3.44, 15.86], [-12.83, 0.89, 16.29], [-14.25, 4.8, 17.43], [-12.86, 3.29, 18.15], [-8.61, 4.15, 31.84], [-5.06, 1.68, 31.84], [-2.37, 1.68, 30.93], [-4.15, 4.16, 30.93], [-6.83, 0.44, 30.04], [-6.83, 2.92, 30.04], [-4.07, 1.68, 29.28], [-2.45, 4.16, 29.28], [-5.04, 4.16, 28.36], [-8.62, 1.68, 28.36], [-5.97, 1.68, 27.58], [-7.69, 4.15, 27.58], [-3.26, 0.44, 26.69], [-3.26, 2.92, 26.69], [-7.69, 1.68, 25.8], [-5.96, 4.15, 25.8], [-8.61, 4.16, 24.97], [-5.05, 1.68, 24.97], [-2.42, 1.68, 24.14], [-4.1, 4.16, 24.15], [-6.9, 0.5, 23.2], [-6.9, 2.89, 23.29], [-4.14, 1.59, 22.38], [-2.41, 4.24, 22.35], [-5.08, 4.02, 21.6], [-8.81, 1.96, 21.36], [-6.2, 1.49, 20.86], [-7.53, 4.36, 20.33], [-3.61, 0.77, 20.0], [-2.98, 3.09, 19.72], [-7.83, 1.92, 18.86], [-5.41, 2.7, 19.11], [-1.47, 4.15, 31.84], [-12.19, 1.68, 31.84], [-9.51, 1.68, 30.93], [-11.28, 4.16, 30.93], [-13.97, 0.44, 30.04], [-13.96, 2.92, 30.04], [-11.21, 1.68, 29.28], [-9.59, 4.16, 29.28], [-12.18, 4.16, 28.36], [-1.48, 1.68, 28.36], [-13.1, 1.68, 27.58], [-0.56, 4.15, 27.58], [-10.4, 0.44, 26.69], [-10.4, 2.92, 26.69], [-0.56, 1.68, 25.8], [-13.09, 4.15, 25.8], [-1.48, 4.16, 24.97], [-12.18, 1.68, 24.97], [-9.5, 1.69, 24.09], [-11.2, 4.17, 24.28], [-13.97, 0.45, 23.26], [-13.99, 2.88, 23.35], [-11.23, 1.47, 22.45], [-9.35, 4.4, 22.45], [-11.98, 3.96, 21.79], [-1.5, 1.77, 21.55], [-13.15, 1.69, 21.0], [-0.82, 4.39, 20.23], [-10.14, 4.94, 19.88], [-11.35, 2.34, 19.4], [-0.07, 2.2, 19.01], [-12.88, 4.72, 19.55]], "relaxed_positions_A": [[-9.98, 0.39, 6.56], [-11.41, 4.9, 7.79], [-9.98, 3.62, 8.48], [-11.42, 1.28, 9.14], [-9.99, 2.45, 10.17], [-11.42, 3.62, 11.14], [-9.99, 1.1, 11.59], [-11.41, 0.0, 12.63], [-9.97, 3.85, 13.64], [-11.13, 1.43, 13.96], [-9.89, 2.44, 15.11], [-11.49, 3.23, 15.85], [-10.06, 0.9, 16.37], [-11.5, 4.69, 17.3], [-10.07, 3.46, 18.35], [-7.13, 0.39, 6.56], [-8.56, 4.9, 7.79], [-7.13, 3.62, 8.48], [-8.56, 1.28, 9.14], [-7.13, 2.45, 10.17], [-8.56, 3.62, 11.14], [-7.14, 1.1, 11.59], [-8.56, 0.0, 12.63], [-7.14, 3.86, 13.67], [-8.46, 1.43, 14.1], [-6.94, 2.53, 15.16], [-8.53, 3.47, 16.02], [-7.28, 1.22, 16.7], [-8.71, 4.9, 17.63], [-7.12, 3.7, 18.45], [-4.28, 0.39, 6.56], [-5.7, 4.9, 7.79], [-4.28, 3.62, 8.48], [-5.71, 1.28, 9.14], [-4.28, 2.45, 10.17], [-5.71, 3.62, 11.14], [-4.28, 1.1, 11.59], [-5.71, 0.0, 12.63], [-4.29, 3.87, 13.66], [-5.69, 1.38, 14.1], [-4.33, 2.49, 15.23], [-5.73, 3.7, 16.19], [-4.27, 1.17, 16.7], [-5.82, 0.31, 17.9], [-4.19, 4.15, 18.55], [-1.42, 0.39, 6.56], [-2.85, 4.9, 7.79], [-1.42, 3.62, 8.48], [-2.86, 1.28, 9.14], [-1.43, 2.45, 10.17], [-2.86, 3.62, 11.14], [-1.43, 1.1, 11.59], [-2.85, 0.0, 12.63], [-1.44, 3.84, 13.62], [-2.95, 1.39, 14.09], [-1.64, 2.53, 15.1], [-2.87, 3.68, 16.17], [-1.3, 1.14, 16.49], [-2.59, 0.2, 17.71], [-1.48, 3.48, 18.42], [-12.84, 0.39, 6.56], [-14.26, 4.9, 7.79], [-12.84, 3.62, 8.48], [-0.0, 1.28, 9.14], [-12.84, 2.45, 10.17], [-0.0, 3.62, 11.14], [-12.84, 1.1, 11.59], [0.0, 0.0, 12.63], [-12.82, 3.63, 13.46], [-0.33, 1.42, 14.02], [-12.88, 2.11, 14.69], [-14.21, 3.29, 15.79], [-12.82, 0.79, 16.14], [-14.23, 4.67, 17.31], [-12.79, 3.19, 18.13], [-8.66, 4.12, 31.86], [-5.11, 1.65, 31.86], [-2.43, 1.64, 30.95], [-4.21, 4.12, 30.95], [-6.89, 0.41, 30.06], [-6.89, 2.88, 30.06], [-4.13, 1.65, 29.3], [-2.51, 4.12, 29.3], [-5.1, 4.12, 28.38], [-8.67, 1.65, 28.38], [-6.03, 1.65, 27.6], [-7.75, 4.12, 27.6], [-3.32, 0.41, 26.71], [-3.32, 2.89, 26.71], [-7.75, 1.65, 25.82], [-6.02, 4.12, 25.82], [-8.67, 4.12, 24.99], [-5.1, 1.65, 24.99], [-2.47, 1.65, 24.18], [-4.16, 4.12, 24.17], [-6.95, 0.44, 23.22], [-6.97, 2.85, 23.29], [-4.16, 1.53, 22.39], [-2.46, 4.18, 22.38], [-5.12, 3.94, 21.61], [-8.85, 1.91, 21.36], [-6.22, 1.43, 20.87], [-7.56, 4.36, 20.31], [-3.66, 0.67, 20.02], [-3.02, 3.04, 19.77], [-7.82, 1.91, 18.83], [-5.43, 2.66, 19.08], [-1.53, 4.12, 31.86], [-12.25, 1.65, 31.86], [-9.56, 1.64, 30.95], [-11.34, 4.12, 30.95], [-14.02, 0.41, 30.06], [-14.02, 2.88, 30.06], [-11.26, 1.65, 29.3], [-9.65, 4.12, 29.3], [-12.23, 4.12, 28.38], [-1.54, 1.65, 28.38], [-13.16, 1.65, 27.6], [-0.61, 4.12, 27.6], [-10.46, 0.41, 26.71], [-10.45, 2.89, 26.71], [-0.62, 1.65, 25.82], [-13.15, 4.12, 25.82], [-1.54, 4.12, 24.99], [-12.24, 1.65, 24.99], [-9.56, 1.65, 24.09], [-11.27, 4.13, 24.27], [-14.04, 0.43, 23.3], [-14.04, 2.88, 23.36], [-11.32, 1.5, 22.41], [-9.41, 4.36, 22.44], [-12.06, 3.99, 21.8], [-1.56, 1.7, 21.57], [-13.26, 1.78, 20.93], [-0.84, 4.38, 20.12], [-10.17, 4.84, 19.89], [-11.34, 2.35, 19.47], [0.02, 2.16, 18.95], [-12.86, 4.7, 19.48]], "largest_force_eV_per_A": 0.077}, "notes_on_the_results": {"warnings": ["The joined cell has rearranged, moving an atom of V in V₃Sn by 1.6 Å, and another search could end elsewhere."]}, "run_times": ["structure search with the learned potential PET-MAD and D3 (139 atoms): 492 s on 16 vCPUs (AMD EPYC).", "r²SCAN+rVV10 relaxation of a slab in our DFT code, 5 runs (64 to 139 atoms): 95 to 1,741 s each on 16 vCPUs (AMD EPYC, Intel Xeon).", "r²SCAN+rVV10 single point of a slab in our DFT code, 5 runs (64 to 139 atoms): 50 to 434 s each on 16 vCPUs (AMD EPYC, Intel Xeon)."]}